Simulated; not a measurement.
{"formula": "Rh2AuAl3", "space_group": "P4/mmm", "property": "Mössbauer parameters", "of": {"nucleus": "197Au"}, "method": {"name": "r²SCAN", "program": "dft", "known_error": "Those of linear gold(I) were 11 to 38% too small, and those of square-planar gold(III) up to 1.9 mm/s off, most of all where the measured one is near zero."}, "notes": ["Spin–orbit coupling is left out, which can move the gradients at and beside Au. In our tests it moved some heavy elements' by next to nothing, and Bi's in Bi₂Se₃ by over half.", "The line was fitted to shifts from −1.47 to +2.45 mm/s, so one outside that range may be further off."], "values": {"sites": {"Au": {"isomer_shift_mm_per_s": null, "quadrupole_splitting_mm_per_s": 0.65, "Vzz_1e21_V_per_m2": 6.15, "asymmetry": 0, "Vzz_axis": "along c"}}}, "structure": {"cell": {"a": 2.979, "c": 9.57}, "sites": [["Rh", "2g", 0, 0, 0.3407], ["Au", "1a", 0, 0, 0], ["Al", "1d", 0.5, 0.5, 0.5], ["Al", "2h", 0.5, 0.5, 0.187]], "relaxed_in": "r²SCAN", "starting_structure": "a calculated one from the Alexandria database"}, "ground_state": {"method": "r²SCAN", "program": "dft", "energy_above_hull_meV_per_atom": 55, "magnetic_order": "none"}, "notes_on_the_results": {"notes": ["The parameters are for atoms at rest. Velocities are for the γ ray of 77.3 keV. The splitting has the sign of eQVzz, for the ground level's tabulated quadrupole moment Q of +547 mb (Stone, IAEA, INDC(NDS)-0833, 2021).", "At Au the isomer shift comes out as +2.98 mm/s.", "By Löwdin's projections in the DFT code, Au's d orbitals hold 9.60 electrons, and dxy + dx²−y² − (dxz + dyz)/2 − dz² is +0.02, with z along the axis of Vzz. These counts move charge from anions to cations, so they compare only between sites with like neighbours, and to about 0.03 electron. A positive imbalance makes Vzz more positive, but uneven p orbitals, which aren't counted, often outweigh it.", "The isomer shift is against a source in Pt, from the density at the nucleus by a straight line that is fitted to the measured shifts of 12 sites. It misses those by nearly a fifth of their range, so the shift isn't given as a value."]}, "run_times": {"this_property": ["r²SCAN single point with electric field gradients (6 atoms, 4,332 k-points): 22 s on 4 vCPUs (Intel Xeon).", "r²SCAN single point with electric field gradients on a coarser k-mesh as a check (6 atoms, 2,250 k-points): 30 s on 4 vCPUs (Intel Xeon).", "r²SCAN single point (6 atoms, 1,014 k-points): 15 s on 4 vCPUs (Intel Xeon).", "Together these used 4.5 vCPU-minutes."]}}